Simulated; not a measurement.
{"formula": "BaPuCl6", "space_group": "R-3", "property": "relaxed structure and formation energy", "method": {"name": "r²SCAN+U (U = 1 eV on Pu)", "program": "dft", "known_error": "On 18 oxides and halides of Np and Pu in our tests, each left out of the fit of its elements' energies, it missed measured formation enthalpies by 0.04 eV per atom on average, but, partly against estimated enthalpies, it put some halides 0.05 to 0.27 too low."}, "notes": ["A learned potential took the relaxation's first steps, and DFT finished it. No distortion of lower symmetry was looked for, except any that an order of spins or orbitals brings, so the crystal may be unstable against one.", "The values with spin–orbit coupling rest on a further run, with no atom moved and the spins started along c. All the others leave it out.", "The hull is built from a list of measured and predicted phases of these elements, in the same method. Most of those were relaxed by a learned potential and then loosely by DFT, which in a few left the potential's cell as it was.", "The energies of the metals with a U, and of O₂, F₂ and Cl₂, each have a shift that is fitted to measured formation enthalpies.", "The density takes Pu's mass number as 244.", "The formation energy is relative to bcc Ba, Pu's fitted energy and Cl₂'s fitted energy.", "Our list of phases has no other structure of this formula, so none was compared.", "The moments on plutonium are the spins alone, without the orbital moment, which opposes the spin and is usually as large or larger. The real moments on plutonium, and their order, may be quite different, or they may vanish.", "Plutonium has no stable isotope, so this crystal is radioactive.", "The formation energy isn't corrected for spin–orbit coupling.", "In our tests on NpO₂ and PuO₂, the gap in r²SCAN+U was 0.9 to 1.4 eV too narrow (against the measured gaps in McCleskey et al., J. Appl. Phys. 113, 013515, 2013).", "r²SCAN+U can choose the wrong magnetic order, or give one to a crystal that really has none."], "caution": "Some of these results are doubtful; see the notes after them.", "values": {"formation_energy_eV_per_atom": -2.344, "energy_above_hull_meV_per_atom": 24, "band_gap_eV": 1.65, "gap_is_direct": false, "least_direct_gap_eV": 1.71, "density_g_per_cm3": 3.71, "volume_Å3_per_atom": 33.28, "magnetic_order": "ferromagnetic", "kind_of_order_is_decided_in_this_method": false, "net_moment_μB_per_formula_unit": 4.0, "band_gap_with_spin_orbit_eV": 1.78, "dimensions_of_bonding": 3, "is_polar": false, "nearest_neighbours_Å": {"Pu–Cl": 2.61, "Ba–Cl": 3.1}, "neighbours": {"Ba": "6 Cl at 3.10 Å [BaCl₆ octahedron]", "Pu": "6 Cl at 2.61 Å [PuCl₆ octahedron]", "Cl": "1 Pu at 2.61 Å and 1 Ba at 3.10 Å"}, "lowest_mixture_of_other_formulas": [{"formula": "PuCl4", "space_group": "I4_1/a", "share_of_atoms": 0.625, "formation_energy_eV_per_atom": -2.027, "structure_is_by_analogy": true}, {"formula": "BaCl2", "space_group": "Fm-3m", "share_of_atoms": 0.375, "formation_energy_eV_per_atom": -2.935, "structure_is_from": "the Materials Project"}], "energy_above_that_mixture_meV_per_atom": 24}, "structure": {"cell": {"a": 6.787, "c": 20.022}, "sites": [["Ba", "3a", 0, 0, 0], ["Pu", "3b", 0, 0, 0.5], ["Cl", "18f", 0.0086, 0.3785, 0.0886]], "relaxed_in": "r²SCAN+U (U = 1 eV on Pu)", "before_relaxation": {"source": "a calculated one from the Open Quantum Materials Database", "space_group": "R-3", "cell": {"a": 6.875, "c": 19.413}, "sites": [["Ba", "3a", 0, 0, 0], ["Pu", "3b", 0, 0, 0.5], ["Cl", "18f", 0.0086, 0.3773, 0.0898]]}}, "notes_on_the_results": {"notes": ["The lowest orders that were compared lie within 1 meV per magnetic atom of each other, so in this method the crystal would order only below about 10 K, if at all, unless other pairs of spins couple more strongly.", "Through its 6 Cl, Ba shares corners with 6 Pu. Through its 6 Cl, Pu shares corners with 6 Ba.", "The BaCl₂ in the mixture lies 4 meV per atom below its usual form, which is in space group Pnma (COD 1528836).", "The magnetic order is undecided, since the lowest states are too close to rank with confidence.", "The gap depends on the order: in r²SCAN+U and on the same k-points, another state, with opposed spins and no net moment, has a gap that is 0.06 eV wider.", "Occupations of the f shells' natural orbitals, out of 1 for each spin, with U = 1 eV on Pu: Pu, majority 0.99 × 4, 0.19 × 2, 0.08 and minority 0.12 × 2, 0.09, 0.04 × 2, 0.03, 0.00. These 5f orbitals are found without spin–orbit coupling, which would mix them, so the real states are combinations of them.", "The electrons with a U may settle in several states, and this is the lowest that a search found in this cell.", "The band gap is indirect, from Γ to the zone-boundary point k = (0, 0, 1.5). Both edges of the gap belong to the majority spin. The least direct gap within one spin lies at Γ. Here k is in the reciprocal axes of the conventional cell."]}, "run_times": {"relaxation_and_ground_state": ["The learned potential PET-OMat, first guess at the structure, which DFT may not use (8 atoms): 12 s on 4 vCPUs (AMD EPYC).", "r²SCAN+U single point, 8 runs (spin-polarised): from 20 s (8 atoms, 25 k-points, light settings) to 94 s (16 atoms, 16 k-points, light settings) on 4 vCPUs (Intel Xeon), summing to 6.4 min.", "r²SCAN+U single point, 3 runs (spin-polarised): from 25 s (8 atoms, 196 k-points) to 74 s (16 atoms, 100 k-points) on 16 vCPUs, summing to 2.2 min.", "r²SCAN+U search for the lowest filling of the orbitals, 2 runs (8 atoms, 16 k-points, spin-polarised, light settings): 23 to 69 s each on 4 vCPUs (Intel Xeon).", "r²SCAN+U relaxation (8 atoms, 50 k-points, spin-polarised, 8 steps): 33 s on 16 vCPUs (AMD EPYC).", "r²SCAN+U single point with band energies, 2 runs (8 atoms, 200 k-points, spin-polarised): 16 s (bands at 6 k-points) and 23 s (bands at 36 k-points) on 16 vCPUs (Intel Xeon).", "r²SCAN+U single point with band energies (8 atoms, 25 k-points, bands at 12 k-points, spin-polarised): 44 s on 4 vCPUs (Intel Xeon).", "r²SCAN+U+SOC single point with band energies, 2 runs (8 atoms, 25 k-points): 57 s (bands at 12 k-points) and 97 s (with a search for the band edges over many further k-points) on 16 vCPUs.", "Together these used 2.2 vCPU-hours."]}}